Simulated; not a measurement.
{"formula": "As2SeS2", "space_group": "P2_1/c", "property": "point defect", "of": {"defect": "interstitial S"}, "method": {"name": "r²SCAN+rVV10 supercell at one k-point, searched from several starting structures in PBEsol, corrected for its size, and set against HSE06's band edges", "program": "VASP 6.6.1, with our DFT code for the band edges and the permittivity, and pydefect 0.10.1 for the correction", "known_error": "This sort of defect wasn't checked systematically, but donors' levels deeper than 0.1 eV were 0.4 eV from measured ones on average, and anion vacancies' 0.6 eV; formation energies were 0.5 eV off for Schottky and Frenkel pairs, nearly all in halides, and a like calculation of neutral oxygen vacancies was 0.8 eV off."}, "notes": ["Charges from +2 to −2 were calculated, in a supercell of 60 atoms whose images lie 9.5 Å apart. There, at one mean-value k-point, away from Γ, VASP relaxed 16 defect structures with PBEsol, and then, with r²SCAN+rVV10, the best at each charge that the defect held. A relaxation stops, often at its first step in the second functional, once it is predicted to gain under 4 meV more in the first or 8 meV in the second, and that gain is counted. One that runs out of steps may have up to 50 meV left. The size correction (after Kumagai and Oba) uses a static permittivity of 7.8 to 15.4 by axis.", "The remaining notes are on the crystal's structure and ground state.", "The gap in r²SCAN+rVV10 is typically 20 to 30% too narrow, by our tests."], "caution": "Some of these results are doubtful; see the notes after them.", "structure": {"cell": {"a": 4.483, "b": 9.458, "c": 11.921, "beta": 107.48}, "sites": [["As", "4e", 0.053, 0.1288, 0.2785], ["As", "4e", 0.2881, 0.673, 0.9833], ["Se", "4e", 0.1802, 0.0825, 0.6633], ["S", "4e", 0.0602, 0.7044, 0.5987], ["S", "4e", 0.3688, 0.6313, 0.3831]], "relaxed_in": "r²SCAN+rVV10", "starting_structure": "a calculated one from the Alexandria database"}, "values": {"host_band_gap_eV": 1.79, "stable_charges": [2, 1, 0], "transition_levels": [{"charges": "+2/+1", "above_valence_band_eV": 0.14, "below_conduction_band_eV": 1.65}, {"charges": "+1/0", "above_valence_band_eV": 0.22, "below_conduction_band_eV": 1.57}], "formation_energy_with_fermi_level_at_valence_band_top_eV": {"+2": 0.45, "+1": 0.59, "0": 0.81, "-2": 4.72}, "formation_energy_with_fermi_level_in_mid_gap_eV": 0.81, "growth_for_these_energies": {"favours_the_defect": "most", "chemical_potentials_from_elements_at_0_K_eV": {"S": -0.05}, "in_equilibrium_with": ["the phases into which the crystal would decompose, in its place", "elemental Se", "solid As₂S₃ from the Materials Project", "solid As₂Se₂S from our own calculations"]}, "opposite_growth": {"chemical_potentials_from_elements_at_0_K_eV": {"S": -0.21}, "in_equilibrium_with": ["the phases into which the crystal would decompose, in its place", "solid As₂S₃ from the Materials Project", "solid As₄S₄ from the Materials Project"], "adds_to_formation_energy_eV": 0.16}, "unpaired_electrons": {"+2": 0, "+1": 1, "0": 0}, "capture_of_a_carrier": {"charge_before": 1, "captures": "electron", "zero_phonon_line_eV": 1.57, "relaxation_energy_eV": 0.27, "mean_phonon_energy_meV": 23, "huang_rhys_factor": 11.8, "classical_barrier_to_nonradiative_capture_eV": 1.53, "emission_peak_if_radiative_eV": 1.3, "emission_width_at_300_K_eV": 0.29}}, "ground_state": {"method": "r²SCAN+rVV10", "program": "our DFT code", "energy_above_hull_meV_per_atom": 20, "magnetic_order": "none"}, "notes_on_the_results": {"notes": ["Aligned by the mean electrostatic potential, HSE06's valence-band top lies 0.31 eV below r²SCAN+rVV10's, and its conduction-band bottom 0.25 eV above r²SCAN+rVV10's, whose gap is 1.23 eV with the supercell's settings. Unless it is said below, a deep level stays put while those edges move, so its depth changes by that edge's shift.", "No negative state was found to be stable in the gap (though the crossing (0/−2) lies only 0.16 eV inside the conduction band).", "At a charge of 0, it has 1 S at 1.98 Å and 1 As at 2.29 Å, and one As atom has moved 0.7 Å away from it. At a charge of +1, with one unpaired electron and 49% of the atoms' spin on one S and one Se, it has 1 S at 2.00 Å and 1 As at 2.43 Å, and one As atom has moved 0.9 Å away from it. At a charge of +2, it has 1 S at 2.06 Å and 1 Se at 2.27 Å, and one As atom has moved 1.4 Å away from it.", "At a charge of −2 it or the atoms near it can rearrange, but the best such structure that was found misses being stable by 0.33 eV where it comes nearest: it has 1 As at 2.24 Å and 1 Se at 2.50 Å, and one S atom has moved 1.1 Å away from it.", "These energies put the crystal 12 meV per atom above its competing phases of other formulas, which is within the functional's error, so it is taken as level with them, which narrows the chemical potentials' range or fixes them. From its element at 0 K, whatever else that would form, it costs 0.05 eV less.", "At a charge of +1 the defect can capture an electron from the conduction-band bottom, which frees 1.57 eV. The atoms then move, by 4.8 amu^½ Å in mass-weighted distance, and give 0.27 eV to phonons, so the emission peaks at 1.30 eV. Of that relaxation, 0.05 eV is the correction for the cell's size, mostly for the ions' polarisation beyond it. The motion and its forces are only those within the cell. By the forces that set off that motion, the phonons' mean energy is 23 meV, and so the Huang–Rhys factor is 12. That makes the band 0.19 eV wide at half its height in the cold, and 0.29 eV at 300 K. The two states' parabolas cross 1.5 eV up, which is the classical barrier to capture without light. Any error in HSE06's gap passes into these energies. Stiff modes rule the phonons' mean energy, so the Huang–Rhys factor is a lower bound. In our tests in GaN, this method's emission peaks were 0.15 to 0.9 eV too low.", "At a charge of −2 at least one starting structure didn't settle, or rearranged the whole cell, and is left out. That near the valence-band top, and at so high a charge, (+2/+1) may not lie in the gap at all, given the error of the correction for the cell's size.", "The level (+2/+1) lies inside r²SCAN's own valence band, and would leave the gap if it moved with that edge to HSE06's. The level (+1/0) lies inside r²SCAN's own valence band, and would leave the gap if it moved with that edge to HSE06's. The charge +1 is stable by only 0.04 eV, which is within this method's error, so it may not be stable at all. Each charge's spin was chosen at a k-point that splits degenerate levels, and in PBEsol unless another came close there, so a higher one may be the true one. Only its likeliest places were calculated, so a lower one may have been missed. Only the nearest neighbours are listed, so longer bonds may be left out.", "The remaining notes are on the crystal's structure and ground state.", "The crystal lies 20 meV per atom above another structure of this formula, one from our own calculations in space group P2_1/c too but with its atoms arranged differently."]}, "run_times": {"this_property": ["Our DFT code, r²SCAN single point, 2 runs (20 atoms): 12 s (20 k-points) and 32 s (84 k-points) on 4 vCPUs (Intel Xeon 6975P-C).", "Our DFT code, r²SCAN single point with band energies, 2 runs (20 atoms, 20 k-points): 24 s (bands at 19 k-points) and 32 s (bands at 63 k-points) on 4 vCPUs.", "Our DFT code, r²SCAN single point with band energies (20 atoms, 48 k-points, bands at 4 k-points): 7 s on 16 vCPUs (AMD EPYC).", "Our DFT code, HSE06 single point with band energies (20 atoms, 45 k-points, bands at 2 k-points): 4.6 min on 32 vCPUs (AMD EPYC).", "Our DFT code, r²SCAN DFPT Γ-point phonons, permittivity and Born charges with their ground state (20 atoms, 48 k-points, further k-points of its own for the field's response): 8 s on one H100 GPU.", "pydefect, finite-size charge corrections, 15 runs: 2 to 3 s each on 4 vCPUs, summing to 33 s.", "Its runs, timed or not, include those on the perfect crystal, and any on an element, but not those behind its hull of competing phases."]}}